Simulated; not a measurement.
{"material": "amorphous Ta₀.₅Y₀.₅O₁.₄₅N₀.₃₆ on 4H-SiC", "family": "amorphous insulators on GaN and silicon carbide", "design": {"channel": "4H-SiC", "host": "Ta", "guest": "Y", "share": 0.5, "nitrogen": 0.2}, "what": "one periodic stack of amorphous Ta₀.₅Y₀.₅O₁.₄₅N₀.₃₆ and 4H-SiC(0001), with two interfaces", "formula": "Ta16Y16C120H24N14O55Si120", "method": "Quenched from the melt with the learned potential PET-MAD, and partly relaxed in r²SCAN with the channel's inner planes held. The barriers use this stack's line-up, HSE06 edges for the channel, and dielectric-dependent PBE0 edges for the vibrating glass. The channel is two mirrored halves, whose backs are capped with hydrogen and face each other across a gap.", "check_against_measurements": {"summary": "Barriers for holes were compared with 18 photoemission values from three groups, mostly of simple oxides on GaN. A change of insulator within one group's values was 0.63 eV off, against 1.03 eV for predicting no change, but among the metal oxides alone it was hardly better than predicting no change. Barriers for electrons failed the same check (1.6 eV off, no better than no change), and oxynitrides, the interface's own dipole and the other properties are unchecked.", "properties": {"barrier for holes": {"bar": "missed, with an error in a change of 0.63 eV, where 0.5 was allowed and predicting no change gives 1.03", "least_change_taken_as_resolved": "0.65 eV"}}, "failed": {"barrier for electrons": "an error in a change of 1.63 eV, against a bar of 0.50 and 1.60 for predicting no change"}}, "known_limit": "Against 12 measured cases on GaN and SiC, ten of this method's conduction edges were within about 0.8 eV, as often high as low. MgO's was about 3 eV too low, and that of an oxide of Al and Ti 1.5 eV too high. So a change in the barrier for electrons between insulators was no better than predicting none.", "caveats": ["By our own rule, a cell is partly crystallised if its cations' strongest Bragg peak is over half a perfect crystal's. Glassy ones have 0.15 to 0.4 of it, and some lie between.", "The hybrid's gaps of these glasses can miss those of real films by about 2 eV either way. Silica's is 9.9 eV against a measured 8.9 (Afanas'ev and Stesmans, 2000), and MgO's barriers on GaN are 2.3 eV for holes and 0.1 for electrons, against a measured 1.2 and 2.8 (Supardan and colleagues, 2019)."], "quench_ps": 13.8, "partly_crystallised": false, "strongest_bragg_peak_of_the_cations": 0.361, "barriers_ev": {"electrons": 0.196, "holes": 1.324}, "r2scan_gap_at_one_k_point_ev": 1.342, "largest_force_left_ev_angstrom": 0.132, "structure_from_learned_potential": {"lattice_angstrom": [[9.228, 5.328, 0.0], [-9.228, 5.328, 0.0], [0.0, 0.0, 44.537]], "sites_fractional": [["Si", 0.9952, 0.4968, 0.6168], ["Si", 0.1646, 0.8374, 0.6159], ["Si", 0.9976, 0.0018, 0.6136], ["Si", 0.1659, 0.3352, 0.6143], ["Si", 0.3328, 0.6669, 0.6171], ["Si", 0.3286, 0.1678, 0.6144], ["Si", 0.4988, 0.4971, 0.6162], ["Si", 0.6684, 0.8383, 0.614], ["Si", 0.4947, 0.0023, 0.6154], ["Si", 0.6635, 0.333, 0.6142], ["Si", 0.835, 0.6707, 0.6151], ["Si", 0.832, 0.1683, 0.615], ["C", 0.1638, 0.667, 0.6034], ["C", 0.3296, 0.0008, 0.6005], ["C", 0.1636, 0.1683, 0.6001], ["C", 0.3344, 0.5015, 0.6016], ["C", 0.4978, 0.8352, 0.602], ["C", 0.498, 0.3333, 0.6007], ["C", 0.6651, 0.6666, 0.6021], ["C", 0.8334, 0.0037, 0.5998], ["C", 0.6643, 0.1669, 0.6011], ["C", 0.832, 0.5013, 0.6017], ["C", 0.9994, 0.8356, 0.6005], ["C", 0.999, 0.3352, 0.6011], ["Si", 0.166, 0.6666, 0.5598], ["Si", 0.3325, 0.9998, 0.5586], ["Si", 0.1661, 0.1669, 0.5583], ["Si", 0.3338, 0.5004, 0.5591], ["Si", 0.4992, 0.8336, 0.5592], ["Si", 0.4995, 0.3333, 0.5586], ["Si", 0.6661, 0.6663, 0.5591], ["Si", 0.8336, 0.001, 0.5582], ["Si", 0.666, 0.1663, 0.5588], ["Si", 0.8335, 0.5003, 0.559], ["Si", 0.0001, 0.8337, 0.5585], ["Si", 0.9998, 0.3337, 0.5589], ["C", 0.1667, 0.5, 0.5448], ["C", 0.3333, 0.8333, 0.5448], ["C", 0.1667, 1.0, 0.5448], ["C", 0.3333, 0.3333, 0.5448], ["C", 0.5, 0.6667, 0.5448], ["C", 0.5, 0.1667, 0.5448], ["C", 0.6667, 0.5, 0.5448], ["C", 0.8333, 0.8333, 0.5448], ["C", 0.6667, 1.0, 0.5448], ["C", 0.8333, 0.3333, 0.5448], ["C", 0.0, 0.6667, 0.5448], ["C", 0.0, 0.1667, 0.5448], ["Si", 0.1667, 0.5, 0.5022], ["Si", 0.3333, 0.8333, 0.5022], ["Si", 0.1667, 1.0, 0.5022], ["Si", 0.3333, 0.3333, 0.5022], ["Si", 0.5, 0.6667, 0.5022], ["Si", 0.5, 0.1667, 0.5022], ["Si", 0.6667, 0.5, 0.5022], ["Si", 0.8333, 0.8333, 0.5022], ["Si", 0.6667, 1.0, 0.5022], ["Si", 0.8333, 0.3333, 0.5022], ["Si", 0.0, 0.6667, 0.5022], ["Si", 0.0, 0.1667, 0.5022], ["C", 0.1667, 0.6667, 0.4881], ["C", 0.3333, 0.0, 0.4881], ["C", 0.1667, 0.1667, 0.4881], ["C", 0.3333, 0.5, 0.4881], ["C", 0.5, 0.8333, 0.4881], ["C", 0.5, 0.3333, 0.4881], ["C", 0.6667, 0.6667, 0.4881], ["C", 0.8333, 0.0, 0.4881], ["C", 0.6667, 0.1667, 0.4881], ["C", 0.8333, 0.5, 0.4881], ["C", 0.0, 0.8333, 0.4881], ["C", 0.0, 0.3333, 0.4881], ["Si", 0.1667, 0.6667, 0.4457], ["Si", 0.3333, 0.0, 0.4457], ["Si", 0.1667, 0.1667, 0.4457], ["Si", 0.3333, 0.5, 0.4457], ["Si", 0.5, 0.8333, 0.4457], ["Si", 0.5, 0.3333, 0.4457], ["Si", 0.6667, 0.6667, 0.4457], ["Si", 0.8333, 0.0, 0.4457], ["Si", 0.6667, 0.1667, 0.4457], ["Si", 0.8333, 0.5, 0.4457], ["Si", 0.0, 0.8333, 0.4457], ["Si", 0.0, 0.3333, 0.4457], ["C", 1.0, 0.5, 0.4317], ["C", 0.1667, 0.8333, 0.4317], ["C", 0.0, 0.0, 0.4317], ["C", 0.1667, 0.3333, 0.4317], ["C", 0.3333, 0.6667, 0.4317], ["C", 0.3333, 0.1667, 0.4317], ["C", 0.5, 0.5, 0.4317], ["C", 0.6667, 0.8333, 0.4317], ["C", 0.5, 1.0, 0.4317], ["C", 0.6667, 0.3333, 0.4317], ["C", 0.8333, 0.6667, 0.4317], ["C", 0.8333, 0.1667, 0.4317], ["Si", 1.0, 0.5, 0.3892], ["Si", 0.1667, 0.8333, 0.3892], ["Si", 0.0, 0.0, 0.3892], ["Si", 0.1667, 0.3333, 0.3892], ["Si", 0.3333, 0.6667, 0.3892], ["Si", 0.3333, 0.1667, 0.3892], ["Si", 0.5, 0.5, 0.3892], ["Si", 0.6667, 0.8333, 0.3892], ["Si", 0.5, 1.0, 0.3892], ["Si", 0.6667, 0.3333, 0.3892], ["Si", 0.8333, 0.6667, 0.3892], ["Si", 0.8333, 0.1667, 0.3892], ["C", 0.1667, 0.6667, 0.375], ["C", 0.3333, 0.0, 0.375], ["C", 0.1667, 0.1667, 0.375], ["C", 0.3333, 0.5, 0.375], ["C", 0.5, 0.8333, 0.375], ["C", 0.5, 0.3333, 0.375], ["C", 0.6667, 0.6667, 0.375], ["C", 0.8333, 0.0, 0.375], ["C", 0.6667, 0.1667, 0.375], ["C", 0.8333, 0.5, 0.375], ["C", 0.0, 0.8333, 0.375], ["C", 0.0, 0.3333, 0.375], ["H", 0.1667, 0.6667, 0.351], ["H", 0.3333, 0.0, 0.351], ["H", 0.1667, 0.1667, 0.351], ["H", 0.3333, 0.5, 0.351], ["H", 0.5, 0.8333, 0.351], ["H", 0.5, 0.3333, 0.351], ["H", 0.6667, 0.6667, 0.351], ["H", 0.8333, 0.0, 0.351], ["H", 0.6667, 0.1667, 0.351], ["H", 0.8333, 0.5, 0.351], ["H", 0.0, 0.8333, 0.351], ["H", 0.0, 0.3333, 0.351], ["Si", 0.0022, 0.5027, 0.0032], ["Si", 0.1673, 0.8394, 0.9978], ["Si", 0.0034, 0.0092, 0.9999], ["Si", 0.1721, 0.3421, 1.0], ["Si", 0.3332, 0.6717, 0.998], ["Si", 0.333, 0.1678, 0.0005], ["Si", 0.5014, 0.501, 0.9992], ["Si", 0.669, 0.8377, 0.9968], ["Si", 0.5018, 0.003, 0.9994], ["Si", 0.6667, 0.3358, 0.9997], ["Si", 0.8355, 0.6666, 0.9984], ["Si", 0.8353, 0.1734, 0.9989], ["C", 0.1688, 0.672, 0.0136], ["C", 0.3347, 0.0015, 0.014], ["C", 0.1688, 0.1727, 0.0146], ["C", 0.3376, 0.5077, 0.0137], ["C", 0.5012, 0.8353, 0.013], ["C", 0.5013, 0.3356, 0.0144], ["C", 0.6693, 0.6698, 0.0126], ["C", 0.8336, 0.0043, 0.0134], ["C", 0.6678, 0.1702, 0.014], ["C", 0.8332, 0.5017, 0.0145], ["C", 1.0, 0.8374, 0.013], ["C", 0.0021, 0.3354, 0.0148], ["Si", 0.1674, 0.6677, 0.0563], ["Si", 0.3335, 0.9998, 0.0561], ["Si", 0.1669, 0.1676, 0.0565], ["Si", 0.3344, 0.5018, 0.0561], ["Si", 0.5003, 0.8333, 0.0557], ["Si", 0.5003, 0.3337, 0.0564], ["Si", 0.6673, 0.6677, 0.0555], ["Si", 0.8328, 0.0004, 0.0558], ["Si", 0.6667, 0.167, 0.0562], ["Si", 0.8333, 0.5003, 0.0567], ["Si", 0.9999, 0.8341, 0.0557], ["Si", 0.0001, 0.3333, 0.0568], ["C", 0.1667, 0.5, 0.0705], ["C", 0.3333, 0.8333, 0.0705], ["C", 0.1667, 1.0, 0.0705], ["C", 0.3333, 0.3333, 0.0705], ["C", 0.5, 0.6667, 0.0705], ["C", 0.5, 0.1667, 0.0705], ["C", 0.6667, 0.5, 0.0705], ["C", 0.8333, 0.8333, 0.0705], ["C", 0.6667, 1.0, 0.0705], ["C", 0.8333, 0.3333, 0.0705], ["C", 0.0, 0.6667, 0.0705], ["C", 0.0, 0.1667, 0.0705], ["Si", 0.1667, 0.5, 0.1131], ["Si", 0.3333, 0.8333, 0.1131], ["Si", 0.1667, 1.0, 0.1131], ["Si", 0.3333, 0.3333, 0.1131], ["Si", 0.5, 0.6667, 0.1131], ["Si", 0.5, 0.1667, 0.1131], ["Si", 0.6667, 0.5, 0.1131], ["Si", 0.8333, 0.8333, 0.1131], ["Si", 0.6667, 1.0, 0.1131], ["Si", 0.8333, 0.3333, 0.1131], ["Si", 0.0, 0.6667, 0.1131], ["Si", 0.0, 0.1667, 0.1131], ["C", 0.1667, 0.6667, 0.1272], ["C", 0.3333, 0.0, 0.1272], ["C", 0.1667, 0.1667, 0.1272], ["C", 0.3333, 0.5, 0.1272], ["C", 0.5, 0.8333, 0.1272], ["C", 0.5, 0.3333, 0.1272], ["C", 0.6667, 0.6667, 0.1272], ["C", 0.8333, 0.0, 0.1272], ["C", 0.6667, 0.1667, 0.1272], ["C", 0.8333, 0.5, 0.1272], ["C", 0.0, 0.8333, 0.1272], ["C", 0.0, 0.3333, 0.1272], ["Si", 0.1667, 0.6667, 0.1696], ["Si", 0.3333, 0.0, 0.1696], ["Si", 0.1667, 0.1667, 0.1696], ["Si", 0.3333, 0.5, 0.1696], ["Si", 0.5, 0.8333, 0.1696], ["Si", 0.5, 0.3333, 0.1696], ["Si", 0.6667, 0.6667, 0.1696], ["Si", 0.8333, 0.0, 0.1696], ["Si", 0.6667, 0.1667, 0.1696], ["Si", 0.8333, 0.5, 0.1696], ["Si", 0.0, 0.8333, 0.1696], ["Si", 0.0, 0.3333, 0.1696], ["C", 1.0, 0.5, 0.1836], ["C", 0.1667, 0.8333, 0.1836], ["C", 0.0, 0.0, 0.1836], ["C", 0.1667, 0.3333, 0.1836], ["C", 0.3333, 0.6667, 0.1836], ["C", 0.3333, 0.1667, 0.1836], ["C", 0.5, 0.5, 0.1836], ["C", 0.6667, 0.8333, 0.1836], ["C", 0.5, 1.0, 0.1836], ["C", 0.6667, 0.3333, 0.1836], ["C", 0.8333, 0.6667, 0.1836], ["C", 0.8333, 0.1667, 0.1836], ["Si", 1.0, 0.5, 0.2261], ["Si", 0.1667, 0.8333, 0.2261], ["Si", 0.0, 0.0, 0.2261], ["Si", 0.1667, 0.3333, 0.2261], ["Si", 0.3333, 0.6667, 0.2261], ["Si", 0.3333, 0.1667, 0.2261], ["Si", 0.5, 0.5, 0.2261], ["Si", 0.6667, 0.8333, 0.2261], ["Si", 0.5, 1.0, 0.2261], ["Si", 0.6667, 0.3333, 0.2261], ["Si", 0.8333, 0.6667, 0.2261], ["Si", 0.8333, 0.1667, 0.2261], ["C", 0.1667, 0.6667, 0.2403], ["C", 0.3333, 0.0, 0.2403], ["C", 0.1667, 0.1667, 0.2403], ["C", 0.3333, 0.5, 0.2403], ["C", 0.5, 0.8333, 0.2403], ["C", 0.5, 0.3333, 0.2403], ["C", 0.6667, 0.6667, 0.2403], ["C", 0.8333, 0.0, 0.2403], ["C", 0.6667, 0.1667, 0.2403], ["C", 0.8333, 0.5, 0.2403], ["C", 0.0, 0.8333, 0.2403], ["C", 0.0, 0.3333, 0.2403], ["H", 0.1667, 0.6667, 0.2643], ["H", 0.3333, 0.0, 0.2643], ["H", 0.1667, 0.1667, 0.2643], ["H", 0.3333, 0.5, 0.2643], ["H", 0.5, 0.8333, 0.2643], ["H", 0.5, 0.3333, 0.2643], ["H", 0.6667, 0.6667, 0.2643], ["H", 0.8333, 0.0, 0.2643], ["H", 0.6667, 0.1667, 0.2643], ["H", 0.8333, 0.5, 0.2643], ["H", 0.0, 0.8333, 0.2643], ["H", 0.0, 0.3333, 0.2643], ["O", 0.762, 0.4236, 0.7017], ["N", 0.4647, 0.21, 0.7059], ["Ta", 0.0117, 0.2868, 0.7558], ["N", 0.2565, 0.9069, 0.8914], ["Y", 0.4838, 0.2979, 0.9344], ["O", 0.9428, 0.5741, 0.7759], ["O", 0.841, 0.6537, 0.9618], ["O", 0.2895, 0.7439, 0.7812], ["N", 0.4445, 0.6481, 0.7384], ["O", 0.5902, 0.5529, 0.7067], ["N", 0.6417, 0.1544, 0.9067], ["O", 0.1595, 0.4734, 0.7669], ["O", 0.9282, 0.4644, 0.8386], ["O", 0.9783, 0.3406, 0.9064], ["Ta", 0.9892, 0.8223, 0.682], ["N", 0.1615, 0.0101, 0.6998], ["O", 0.1667, 0.9035, 0.7625], ["N", 0.7088, 0.1259, 0.7055], ["Ta", 0.5582, 0.9726, 0.7279], ["O", 0.8576, 0.6892, 0.6516], ["Ta", 0.5826, 0.389, 0.6858], ["O", 0.9961, 0.0025, 0.6509], ["N", 0.1712, 0.838, 0.9602], ["Y", 0.3834, 0.5541, 0.6879], ["O", 0.6916, 0.8612, 0.6497], ["O", 0.3272, 0.6781, 0.9606], ["Ta", 0.8564, 0.3272, 0.6846], ["O", 0.0067, 0.6967, 0.706], ["O", 0.5457, 0.5127, 0.8447], ["O", 0.3297, 0.1203, 0.7917], ["Y", 0.8948, 0.4449, 0.9384], ["Ta", 0.3731, 0.601, 0.7773], ["O", 0.6993, 0.7405, 0.8975], ["O", 0.4625, 0.8321, 0.9094], ["O", 0.2722, 0.3201, 0.7069], ["O", 0.4686, 0.9665, 0.8242], ["Ta", 0.6819, 0.0407, 0.9364], ["O", 0.5086, 0.0168, 0.7663], ["O", 0.0072, 0.0244, 0.9632], ["O", 0.6616, 0.3942, 0.8045], ["Ta", 0.6636, 0.5647, 0.8794], ["Y", 0.8493, 0.9374, 0.8643], ["O", 0.5012, 0.4822, 0.6534], ["Y", 0.8225, 0.2764, 0.874], ["Y", 0.6751, 0.9941, 0.8012], ["O", 0.2324, 0.1874, 0.9084], ["Ta", 0.8467, 0.4164, 0.8002], ["O", 0.1601, 0.8539, 0.6531], ["O", 0.8231, 0.6968, 0.8494], ["N", 0.8259, 0.1681, 0.6534], ["O", 0.9718, 0.1238, 0.6988], ["Y", 0.8758, 0.8403, 0.9357], ["O", 0.8352, 0.0266, 0.9097], ["Ta", 0.6657, 0.7407, 0.7313], ["O", 0.4719, 0.0103, 0.6517], ["O", 0.0978, 0.0793, 0.8458], ["N", 0.8354, 0.1888, 0.9603], ["Y", 0.2726, 0.1472, 0.7437], ["O", 0.1681, 0.3296, 0.6513], ["N", 0.313, 0.1652, 0.6524], ["O", 0.7749, 0.4806, 0.8926], ["N", 0.0824, 0.6296, 0.912], ["O", 0.5182, 0.0077, 0.9628], ["O", 0.8266, 0.9036, 0.8122], ["O", 0.3973, 0.1619, 0.86], ["O", 0.8297, 0.8406, 0.7013], ["Ta", 0.7801, 0.005, 0.6812], ["N", 0.0807, 0.1603, 0.7641], ["O", 0.3355, 0.6569, 0.6531], ["O", 0.0024, 0.892, 0.891], ["O", 0.4985, 0.4702, 0.904], ["O", 0.9714, 0.4674, 0.6536], ["Y", 0.6885, 0.6592, 0.8079], ["O", 0.9936, 0.3706, 0.7157], ["Y", 0.0519, 0.9873, 0.8001], ["Y", 0.0323, 0.7043, 0.8702], ["O", 0.4976, 0.4919, 0.9626], ["O", 0.6912, 0.9202, 0.7514], ["O", 0.3317, 0.1666, 0.9647], ["O", 0.1602, 0.8586, 0.8241], ["O", 0.5318, 0.7398, 0.801], ["Y", 0.0481, 0.2108, 0.9312], ["O", 0.6727, 0.3468, 0.9629], ["O", 0.589, 0.8425, 0.6995], ["O", 0.1729, 0.3594, 0.9642], ["N", 0.8528, 0.2506, 0.7825], ["Y", 0.4828, 0.9905, 0.875], ["O", 0.7515, 0.693, 0.7608], ["N", 0.6728, 0.8437, 0.9579], ["O", 0.3665, 0.9027, 0.7109], ["Ta", 0.3492, 0.0381, 0.6805], ["Y", 0.4364, 0.3046, 0.8215], ["Ta", 0.2082, 0.0548, 0.8796], ["O", 0.7417, 0.0683, 0.8491], ["Ta", 0.1535, 0.1777, 0.6788], ["O", 0.6597, 0.3332, 0.6512], ["Y", 0.1203, 0.6932, 0.7456], ["Ta", 0.3179, 0.9262, 0.7971], ["O", 0.4045, 0.4475, 0.7883], ["Y", 0.4931, 0.6584, 0.932], ["Ta", 0.2495, 0.7842, 0.929]]}, "structure_after_r2scan": {"lattice_angstrom": [[9.228, 5.328, 0.0], [-9.228, 5.328, 0.0], [0.0, 0.0, 44.537]], "sites_fractional": [["Si", 0.9926, 0.4927, 0.6171], ["Si", 0.1641, 0.8328, 0.6152], ["Si", 0.9968, 0.9996, 0.6146], ["Si", 0.1665, 0.3322, 0.6153], ["Si", 0.332, 0.6644, 0.6167], ["Si", 0.3331, 0.1663, 0.6153], ["Si", 0.4985, 0.4951, 0.6153], ["Si", 0.6688, 0.8356, 0.6142], ["Si", 0.4963, 0.9979, 0.6147], ["Si", 0.6619, 0.3299, 0.6142], ["Si", 0.834, 0.6671, 0.615], ["Si", 0.8324, 0.1651, 0.6157], ["C", 0.1623, 0.6632, 0.6033], ["C", 0.3304, 0.9984, 0.6009], ["C", 0.1654, 0.1653, 0.6014], ["C", 0.333, 0.4986, 0.6016], ["C", 0.4985, 0.8318, 0.6017], ["C", 0.498, 0.3311, 0.6004], ["C", 0.6653, 0.6649, 0.602], ["C", 0.8338, 0.0013, 0.6002], ["C", 0.6652, 0.1647, 0.6013], ["C", 0.8306, 0.4981, 0.6017], ["C", 0.9991, 0.834, 0.6009], ["C", 0.9997, 0.3323, 0.6018], ["Si", 0.1655, 0.6656, 0.5597], ["Si", 0.3326, 0.9998, 0.5587], ["Si", 0.1664, 0.1663, 0.5588], ["Si", 0.3333, 0.4997, 0.5591], ["Si", 0.4995, 0.8329, 0.5591], ["Si", 0.4994, 0.3327, 0.5585], ["Si", 0.6662, 0.666, 0.5591], ["Si", 0.8337, 0.0008, 0.5584], ["Si", 0.6665, 0.1661, 0.5589], ["Si", 0.8331, 0.4997, 0.559], ["Si", 0.0, 0.8337, 0.5586], ["Si", 0.0, 0.3332, 0.5592], ["C", 0.1667, 0.5, 0.5448], ["C", 0.3333, 0.8333, 0.5448], ["C", 0.1667, 1.0, 0.5448], ["C", 0.3333, 0.3333, 0.5448], ["C", 0.5, 0.6667, 0.5448], ["C", 0.5, 0.1667, 0.5448], ["C", 0.6667, 0.5, 0.5448], ["C", 0.8333, 0.8333, 0.5448], ["C", 0.6667, 1.0, 0.5448], ["C", 0.8333, 0.3333, 0.5448], ["C", 0.0, 0.6667, 0.5448], ["C", 0.0, 0.1667, 0.5448], ["Si", 0.1667, 0.5, 0.5022], ["Si", 0.3333, 0.8333, 0.5022], ["Si", 0.1667, 1.0, 0.5022], ["Si", 0.3333, 0.3333, 0.5022], ["Si", 0.5, 0.6667, 0.5022], ["Si", 0.5, 0.1667, 0.5022], ["Si", 0.6667, 0.5, 0.5022], ["Si", 0.8333, 0.8333, 0.5022], ["Si", 0.6667, 1.0, 0.5022], ["Si", 0.8333, 0.3333, 0.5022], ["Si", 0.0, 0.6667, 0.5022], ["Si", 0.0, 0.1667, 0.5022], ["C", 0.1667, 0.6667, 0.4881], ["C", 0.3333, 0.0, 0.4881], ["C", 0.1667, 0.1667, 0.4881], ["C", 0.3333, 0.5, 0.4881], ["C", 0.5, 0.8333, 0.4881], ["C", 0.5, 0.3333, 0.4881], ["C", 0.6667, 0.6667, 0.4881], ["C", 0.8333, 0.0, 0.4881], ["C", 0.6667, 0.1667, 0.4881], ["C", 0.8333, 0.5, 0.4881], ["C", 0.0, 0.8333, 0.4881], ["C", 0.0, 0.3333, 0.4881], ["Si", 0.1667, 0.6667, 0.4457], ["Si", 0.3333, 0.0, 0.4457], ["Si", 0.1667, 0.1667, 0.4457], ["Si", 0.3333, 0.5, 0.4457], ["Si", 0.5, 0.8333, 0.4457], ["Si", 0.5, 0.3333, 0.4457], ["Si", 0.6667, 0.6667, 0.4457], ["Si", 0.8333, 0.0, 0.4457], ["Si", 0.6667, 0.1667, 0.4457], ["Si", 0.8333, 0.5, 0.4457], ["Si", 0.0, 0.8333, 0.4457], ["Si", 0.0, 0.3333, 0.4457], ["C", 1.0, 0.5, 0.4317], ["C", 0.1667, 0.8333, 0.4317], ["C", 0.0, 0.0, 0.4317], ["C", 0.1667, 0.3333, 0.4317], ["C", 0.3333, 0.6667, 0.4317], ["C", 0.3333, 0.1667, 0.4317], ["C", 0.5, 0.5, 0.4317], ["C", 0.6667, 0.8333, 0.4317], ["C", 0.5, 1.0, 0.4317], ["C", 0.6667, 0.3333, 0.4317], ["C", 0.8333, 0.6667, 0.4317], ["C", 0.8333, 0.1667, 0.4317], ["Si", 1.0, 0.5, 0.3892], ["Si", 0.1667, 0.8333, 0.3892], ["Si", 0.0, 0.0, 0.3892], ["Si", 0.1667, 0.3333, 0.3892], ["Si", 0.3333, 0.6667, 0.3892], ["Si", 0.3333, 0.1667, 0.3892], ["Si", 0.5, 0.5, 0.3892], ["Si", 0.6667, 0.8333, 0.3892], ["Si", 0.5, 1.0, 0.3892], ["Si", 0.6667, 0.3333, 0.3892], ["Si", 0.8333, 0.6667, 0.3892], ["Si", 0.8333, 0.1667, 0.3892], ["C", 0.1667, 0.6667, 0.375], ["C", 0.3333, 0.0, 0.375], ["C", 0.1667, 0.1667, 0.375], ["C", 0.3333, 0.5, 0.375], ["C", 0.5, 0.8333, 0.375], ["C", 0.5, 0.3333, 0.375], ["C", 0.6667, 0.6667, 0.375], ["C", 0.8333, 0.0, 0.375], ["C", 0.6667, 0.1667, 0.375], ["C", 0.8333, 0.5, 0.375], ["C", 0.0, 0.8333, 0.375], ["C", 0.0, 0.3333, 0.375], ["H", 0.1667, 0.6667, 0.351], ["H", 0.3333, 0.0, 0.351], ["H", 0.1667, 0.1667, 0.351], ["H", 0.3333, 0.5, 0.351], ["H", 0.5, 0.8333, 0.351], ["H", 0.5, 0.3333, 0.351], ["H", 0.6667, 0.6667, 0.351], ["H", 0.8333, 0.0, 0.351], ["H", 0.6667, 0.1667, 0.351], ["H", 0.8333, 0.5, 0.351], ["H", 0.0, 0.8333, 0.351], ["H", 0.0, 0.3333, 0.351], ["Si", 0.0028, 0.502, 0.0089], ["Si", 0.1678, 0.8376, 0.9982], ["Si", 0.0018, 0.004, 0.0001], ["Si", 0.1719, 0.3385, 1.0], ["Si", 0.3343, 0.6677, 0.9985], ["Si", 0.3315, 0.1652, 0.0009], ["Si", 0.501, 0.4977, 0.9995], ["Si", 0.6679, 0.834, 0.9969], ["Si", 0.5014, 0.0004, 0.9997], ["Si", 0.6649, 0.331, 0.9998], ["Si", 0.835, 0.6662, 0.9991], ["Si", 0.8323, 0.1673, 0.9989], ["C", 0.1695, 0.6699, 0.0138], ["C", 0.3347, 0.9998, 0.0141], ["C", 0.1669, 0.1694, 0.0146], ["C", 0.3368, 0.5037, 0.0138], ["C", 0.5006, 0.8329, 0.013], ["C", 0.5009, 0.333, 0.0144], ["C", 0.6681, 0.667, 0.0129], ["C", 0.8329, 0.0011, 0.0133], ["C", 0.6673, 0.1674, 0.0141], ["C", 0.8333, 0.4992, 0.0141], ["C", 0.0005, 0.8349, 0.0134], ["C", 0.0007, 0.3332, 0.0142], ["Si", 0.1683, 0.6682, 0.0571], ["Si", 0.3335, 0.9999, 0.0561], ["Si", 0.1668, 0.1671, 0.0565], ["Si", 0.3348, 0.501, 0.0561], ["Si", 0.5006, 0.8328, 0.0557], ["Si", 0.4999, 0.3328, 0.0564], ["Si", 0.6669, 0.6677, 0.0556], ["Si", 0.8322, 0.9994, 0.0558], ["Si", 0.666, 0.166, 0.0562], ["Si", 0.8324, 0.4997, 0.0574], ["Si", 0.0001, 0.8342, 0.0559], ["Si", 0.9997, 0.3322, 0.0573], ["C", 0.1667, 0.5, 0.0705], ["C", 0.3333, 0.8333, 0.0705], ["C", 0.1667, 1.0, 0.0705], ["C", 0.3333, 0.3333, 0.0705], ["C", 0.5, 0.6667, 0.0705], ["C", 0.5, 0.1667, 0.0705], ["C", 0.6667, 0.5, 0.0705], ["C", 0.8333, 0.8333, 0.0705], ["C", 0.6667, 1.0, 0.0705], ["C", 0.8333, 0.3333, 0.0705], ["C", 0.0, 0.6667, 0.0705], ["C", 0.0, 0.1667, 0.0705], ["Si", 0.1667, 0.5, 0.1131], ["Si", 0.3333, 0.8333, 0.1131], ["Si", 0.1667, 1.0, 0.1131], ["Si", 0.3333, 0.3333, 0.1131], ["Si", 0.5, 0.6667, 0.1131], ["Si", 0.5, 0.1667, 0.1131], ["Si", 0.6667, 0.5, 0.1131], ["Si", 0.8333, 0.8333, 0.1131], ["Si", 0.6667, 1.0, 0.1131], ["Si", 0.8333, 0.3333, 0.1131], ["Si", 0.0, 0.6667, 0.1131], ["Si", 0.0, 0.1667, 0.1131], ["C", 0.1667, 0.6667, 0.1272], ["C", 0.3333, 0.0, 0.1272], ["C", 0.1667, 0.1667, 0.1272], ["C", 0.3333, 0.5, 0.1272], ["C", 0.5, 0.8333, 0.1272], ["C", 0.5, 0.3333, 0.1272], ["C", 0.6667, 0.6667, 0.1272], ["C", 0.8333, 0.0, 0.1272], ["C", 0.6667, 0.1667, 0.1272], ["C", 0.8333, 0.5, 0.1272], ["C", 0.0, 0.8333, 0.1272], ["C", 0.0, 0.3333, 0.1272], ["Si", 0.1667, 0.6667, 0.1696], ["Si", 0.3333, 0.0, 0.1696], ["Si", 0.1667, 0.1667, 0.1696], ["Si", 0.3333, 0.5, 0.1696], ["Si", 0.5, 0.8333, 0.1696], ["Si", 0.5, 0.3333, 0.1696], ["Si", 0.6667, 0.6667, 0.1696], ["Si", 0.8333, 0.0, 0.1696], ["Si", 0.6667, 0.1667, 0.1696], ["Si", 0.8333, 0.5, 0.1696], ["Si", 0.0, 0.8333, 0.1696], ["Si", 0.0, 0.3333, 0.1696], ["C", 1.0, 0.5, 0.1836], ["C", 0.1667, 0.8333, 0.1836], ["C", 0.0, 0.0, 0.1836], ["C", 0.1667, 0.3333, 0.1836], ["C", 0.3333, 0.6667, 0.1836], ["C", 0.3333, 0.1667, 0.1836], ["C", 0.5, 0.5, 0.1836], ["C", 0.6667, 0.8333, 0.1836], ["C", 0.5, 1.0, 0.1836], ["C", 0.6667, 0.3333, 0.1836], ["C", 0.8333, 0.6667, 0.1836], ["C", 0.8333, 0.1667, 0.1836], ["Si", 1.0, 0.5, 0.2261], ["Si", 0.1667, 0.8333, 0.2261], ["Si", 0.0, 0.0, 0.2261], ["Si", 0.1667, 0.3333, 0.2261], ["Si", 0.3333, 0.6667, 0.2261], ["Si", 0.3333, 0.1667, 0.2261], ["Si", 0.5, 0.5, 0.2261], ["Si", 0.6667, 0.8333, 0.2261], ["Si", 0.5, 1.0, 0.2261], ["Si", 0.6667, 0.3333, 0.2261], ["Si", 0.8333, 0.6667, 0.2261], ["Si", 0.8333, 0.1667, 0.2261], ["C", 0.1667, 0.6667, 0.2403], ["C", 0.3333, 0.0, 0.2403], ["C", 0.1667, 0.1667, 0.2403], ["C", 0.3333, 0.5, 0.2403], ["C", 0.5, 0.8333, 0.2403], ["C", 0.5, 0.3333, 0.2403], ["C", 0.6667, 0.6667, 0.2403], ["C", 0.8333, 0.0, 0.2403], ["C", 0.6667, 0.1667, 0.2403], ["C", 0.8333, 0.5, 0.2403], ["C", 0.0, 0.8333, 0.2403], ["C", 0.0, 0.3333, 0.2403], ["H", 0.1667, 0.6667, 0.2643], ["H", 0.3333, 0.0, 0.2643], ["H", 0.1667, 0.1667, 0.2643], ["H", 0.3333, 0.5, 0.2643], ["H", 0.5, 0.8333, 0.2643], ["H", 0.5, 0.3333, 0.2643], ["H", 0.6667, 0.6667, 0.2643], ["H", 0.8333, 0.0, 0.2643], ["H", 0.6667, 0.1667, 0.2643], ["H", 0.8333, 0.5, 0.2643], ["H", 0.0, 0.8333, 0.2643], ["H", 0.0, 0.3333, 0.2643], ["O", 0.7269, 0.3872, 0.702], ["N", 0.4585, 0.1658, 0.7072], ["Ta", 0.0031, 0.2171, 0.7491], ["N", 0.2477, 0.8805, 0.8914], ["Y", 0.4797, 0.2892, 0.935], ["O", 0.9161, 0.5109, 0.7768], ["O", 0.8365, 0.6516, 0.9628], ["O", 0.2581, 0.6728, 0.7806], ["N", 0.4434, 0.6178, 0.7371], ["O", 0.5929, 0.5362, 0.7043], ["N", 0.6497, 0.1423, 0.9053], ["O", 0.1534, 0.4076, 0.7608], ["O", 0.9061, 0.3783, 0.8364], ["O", 0.9888, 0.326, 0.9055], ["Ta", 0.9867, 0.8051, 0.6823], ["N", 0.1589, 0.992, 0.6988], ["O", 0.1508, 0.8412, 0.7616], ["N", 0.7212, 0.1095, 0.7077], ["Ta", 0.5586, 0.9489, 0.7275], ["O", 0.8558, 0.6819, 0.6515], ["Ta", 0.543, 0.3476, 0.6844], ["O", 0.9941, 0.0034, 0.6527], ["N", 0.1733, 0.8294, 0.9608], ["Y", 0.3874, 0.5502, 0.6854], ["O", 0.6943, 0.857, 0.6501], ["O", 0.3281, 0.6692, 0.9613], ["Ta", 0.8455, 0.3208, 0.6847], ["O", 0.999, 0.6787, 0.7066], ["O", 0.5461, 0.4606, 0.8431], ["O", 0.3004, 0.0538, 0.794], ["Y", 0.8756, 0.4088, 0.933], ["Ta", 0.3584, 0.5491, 0.7741], ["O", 0.6889, 0.718, 0.8964], ["O", 0.4567, 0.8188, 0.9105], ["O", 0.3078, 0.3134, 0.7043], ["O", 0.4383, 0.9033, 0.8243], ["Ta", 0.6787, 0.0265, 0.9365], ["O", 0.482, 0.9636, 0.7655], ["O", 0.0019, 0.0102, 0.9633], ["O", 0.6371, 0.2873, 0.8028], ["Ta", 0.6546, 0.5383, 0.8787], ["Y", 0.8378, 0.8952, 0.8624], ["O", 0.496, 0.4769, 0.6523], ["Y", 0.8334, 0.2112, 0.8731], ["Y", 0.6501, 0.9407, 0.8002], ["O", 0.2242, 0.1611, 0.9075], ["Ta", 0.8303, 0.3392, 0.7978], ["O", 0.1604, 0.8458, 0.6527], ["O", 0.8122, 0.6678, 0.8491], ["N", 0.8302, 0.1605, 0.6545], ["O", 0.9894, 0.1333, 0.7043], ["Y", 0.8714, 0.8273, 0.935], ["O", 0.8376, 0.019, 0.907], ["Ta", 0.6631, 0.7107, 0.7294], ["O", 0.4774, 0.9972, 0.6513], ["O", 0.0816, 0.0326, 0.8447], ["N", 0.8329, 0.1769, 0.96], ["Y", 0.2703, 0.0791, 0.7449], ["O", 0.1727, 0.3228, 0.6526], ["N", 0.3355, 0.1704, 0.6546], ["O", 0.7724, 0.4718, 0.8951], ["N", 0.0747, 0.6094, 0.9149], ["O", 0.5208, 0.005, 0.9629], ["O", 0.8085, 0.8596, 0.8112], ["O", 0.3884, 0.1286, 0.86], ["O", 0.8376, 0.8357, 0.7021], ["Ta", 0.7917, 0.9992, 0.6814], ["N", 0.083, 0.108, 0.7629], ["O", 0.3331, 0.656, 0.6528], ["O", 0.9938, 0.8623, 0.8916], ["O", 0.4876, 0.4527, 0.9034], ["O", 0.9617, 0.4619, 0.6537], ["Y", 0.6694, 0.6191, 0.8058], ["O", 0.9877, 0.3856, 0.7144], ["Y", 0.0349, 0.9336, 0.7986], ["Y", 0.0227, 0.6784, 0.8721], ["O", 0.4962, 0.4855, 0.9629], ["O", 0.6784, 0.8854, 0.7513], ["O", 0.3258, 0.1621, 0.965], ["O", 0.1323, 0.7948, 0.8242], ["O", 0.5099, 0.6901, 0.8003], ["Y", 0.0527, 0.1966, 0.9315], ["O", 0.6711, 0.3392, 0.963], ["O", 0.5932, 0.8257, 0.6991], ["O", 0.1681, 0.3513, 0.9642], ["N", 0.8517, 0.1873, 0.7781], ["Y", 0.4782, 0.9681, 0.8735], ["O", 0.7501, 0.6676, 0.7597], ["N", 0.6703, 0.8371, 0.9576], ["O", 0.3665, 0.8738, 0.7085], ["Ta", 0.3462, 0.004, 0.6802], ["Y", 0.4317, 0.254, 0.8186], ["Ta", 0.199, 0.0267, 0.8789], ["O", 0.7107, 0.0066, 0.8484], ["Ta", 0.1691, 0.1709, 0.6793], ["O", 0.65, 0.3206, 0.6511], ["Y", 0.081, 0.6083, 0.7443], ["Ta", 0.287, 0.8559, 0.7967], ["O", 0.4153, 0.4125, 0.7866], ["Y", 0.4903, 0.6459, 0.9314], ["Ta", 0.2441, 0.7677, 0.9297]]}, "definitions": "The barrier for holes is the channel's valence edge less the insulator's, and that for electrons is the insulator's conduction edge less the channel's. By our own rule, the glass's valence edge passes over one filled level for every 20 anions, which in oxides usually puts it 0.2 to 0.7 eV under the highest, and with nitrogen can put it further. Its conduction edge passes over up to as many empty levels that are spread over fewer than ten atoms.", "run_times": ["r²SCAN and HSE06 on the channel's crystal (8 atoms): 8 s on 16 vCPUs (Intel Xeon).", "melt, quench and vibrations of the glass with PET-MAD, 6 runs (96 atoms): 1,763 to 1,909 s each on 4 vCPUs (AMD EPYC).", "r²SCAN relaxation of the glass in the DFT code, 6 runs (96 atoms): 224 to 986 s each on 16 vCPUs (Intel Xeon).", "levels of the glass in the DFT code, once with HSE06 and twice with dielectric-dependent PBE0, 6 runs (96 atoms): 315 to 488 s each on 16 vCPUs (Intel Xeon).", "melt and quench of the insulator on the channel with PET-MAD, 10 runs (269 atoms): 802 to 1,471 s each on 16 vCPUs (AMD EPYC, Intel Xeon).", "r²SCAN relaxation of the stack in the DFT code, 10 runs (365 atoms): 210 to 545 s each on 16 vCPUs (Intel Xeon)."]}